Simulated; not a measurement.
{"formula": "SrZnGe2O6", "space_group": "C2/c", "property": "Bader charges", "method": {"name": "r²SCAN, with Bader's analysis of the density", "program": "our DFT code", "known_error": "In our tests on over 100 crystals, our DFT code's and VASP's mean charges of an element differed by 0.01 e in the median, and by about 0.3 e at most, in perchlorates, where our DFT code's match a calculation with all the electrons."}, "notes": ["Sites are numbered by element in the order of the structure's list, and are given only where an element's atoms differ by 0.05 e or more.", "A Bader charge is not an oxidation state: in a salt it's usually smaller, and in an alloy it also counts how the atoms share the space.", "Our own script averages the atoms' charges, and gives any maximum of the density on a bond between two like atoms of a non-metal or metalloid to those atoms.", "The remaining notes are on the crystal's structure and ground state.", "The gap in r²SCAN is typically 20 to 30% too narrow, by our tests."], "values": {"mean_charges_e": {"Sr": 1.65, "Zn": 1.34, "Ge": 2.5, "O": -1.33}, "charges_of_unlike_sites_e": {"O1": -1.31, "O2": -1.36, "O3": -1.32}, "mean_basin_volumes_Å3": {"Sr": 16.8, "Zn": 11.9, "Ge": 8.1, "O": 16.6}}, "structure": {"cell": {"a": 10.23, "b": 10.454, "c": 5.773, "beta": 110.64}, "sites": [["Sr", "4e", 0, 0.1131, 0.25], ["Zn", "4e", 0, 0.7703, 0.25], ["Ge", "8f", 0.1912, 0.4209, 0.1859], ["O", "8f", 0.1077, 0.278, 0.077], ["O", "8f", 0.1265, 0.0899, 0.697], ["O", "8f", 0.1441, 0.4628, 0.4464]], "relaxed_in": "r²SCAN", "starting_structure": "a calculated one from the Alexandria database"}, "ground_state": {"method": "r²SCAN", "program": "our DFT code", "energy_above_hull_meV_per_atom": 67, "magnetic_order": "none"}, "run_times": {"this_property": ["Our DFT code, r²SCAN single point with Bader charges (20 atoms, 144 k-points): 13 s on 16 vCPUs (AMD EPYC)."]}}